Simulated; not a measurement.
{"material": "amorphous Ti₀.₆Be₀.₄O₁.₃₇N₀.₁₅ on GaN", "family": "amorphous insulators on GaN and silicon carbide", "design": {"channel": "GaN", "host": "Ti", "guest": "Be", "share": 0.4, "nitrogen": 0.1}, "what": "one periodic stack of amorphous Ti₀.₆Be₀.₄O₁.₃₇N₀.₁₅ and GaN(0001), with two interfaces", "formula": "Be20Ga120Ti30H18N128O77", "method": "Quenched from the melt with the learned potential PET-MAD, and partly relaxed in r²SCAN with the channel's inner planes held. The barriers use this stack's line-up, HSE06 edges for the channel, and dielectric-dependent PBE0 edges for the vibrating glass. The channel is two mirrored halves, whose backs are capped with hydrogen and face each other across a gap.", "check_against_measurements": {"summary": "Barriers for holes were compared with 18 photoemission values from three groups, mostly of simple oxides on GaN. A change of insulator within one group's values was 0.63 eV off, against 1.03 eV for predicting no change, but among the metal oxides alone it was hardly better than predicting no change. Barriers for electrons failed the same check (1.6 eV off, no better than no change), and oxynitrides, the interface's own dipole and the other properties are unchecked.", "properties": {"barrier for holes": {"bar": "missed, with an error in a change of 0.63 eV, where 0.5 was allowed and predicting no change gives 1.03", "least_change_taken_as_resolved": "0.65 eV"}}, "failed": {"barrier for electrons": "an error in a change of 1.63 eV, against a bar of 0.50 and 1.60 for predicting no change"}}, "known_limit": "Against 12 measured cases on GaN and SiC, ten of this method's conduction edges were within about 0.8 eV, as often high as low. MgO's was about 3 eV too low, and that of an oxide of Al and Ti 1.5 eV too high. So a change in the barrier for electrons between insulators was no better than predicting none.", "caveats": ["By our own rule, a cell is partly crystallised if its cations' strongest Bragg peak is over half a perfect crystal's. Glassy ones have 0.15 to 0.4 of it, and some lie between.", "The hybrid's gaps of these glasses can miss those of real films by about 2 eV either way. Silica's is 9.9 eV against a measured 8.9 (Afanas'ev and Stesmans, 2000), and MgO's barriers on GaN are 2.3 eV for holes and 0.1 for electrons, against a measured 1.2 and 2.8 (Supardan and colleagues, 2019)."], "against_photoemission": "This very pair wasn't compared. In the check's TiO₂ on GaN, the insulator's conduction edge over the channel's valence edge is 0.53 eV above one group's measured value, and the barrier for holes is 0.34 eV above one group's measured value. Nitrogen moves the valence edge, and this design may miss by another amount.", "quench_ps": 14.4, "partly_crystallised": false, "strongest_bragg_peak_of_the_cations": 0.265, "barriers_ev": {"electrons": 0.562, "holes": 0.626}, "r2scan_gap_at_one_k_point_ev": 2.151, "largest_force_left_ev_angstrom": 0.121, "structure_from_learned_potential": {"lattice_angstrom": [[9.567, 5.524, 0.0], [-9.567, 5.524, 0.0], [0.0, 0.0, 44.935]], "sites_fractional": [["Ga", 0.997, 0.4939, 0.6261], ["Ga", 0.1674, 0.8361, 0.6217], ["Ga", 0.9987, 0.0017, 0.6235], ["Ga", 0.1675, 0.3343, 0.6221], ["Ga", 0.3332, 0.6693, 0.627], ["Ga", 0.332, 0.1679, 0.6242], ["Ga", 0.5009, 0.5022, 0.6239], ["Ga", 0.6625, 0.831, 0.6209], ["Ga", 0.5022, 0.0066, 0.6266], ["Ga", 0.6676, 0.3356, 0.6241], ["Ga", 0.834, 0.6677, 0.6239], ["Ga", 0.8364, 0.1648, 0.6206], ["N", 0.163, 0.6641, 0.6119], ["N", 0.3373, 0.0046, 0.6098], ["N", 0.1658, 0.1663, 0.6091], ["N", 0.3364, 0.5059, 0.6104], ["N", 0.4949, 0.8375, 0.6107], ["N", 0.4994, 0.3336, 0.6103], ["N", 0.6662, 0.664, 0.609], ["N", 0.8315, 0.9949, 0.6083], ["N", 0.669, 0.1693, 0.6103], ["N", 0.8353, 0.4996, 0.6104], ["N", 0.9984, 0.8345, 0.6095], ["N", 0.0036, 0.3369, 0.6087], ["Ga", 0.166, 0.6652, 0.5674], ["Ga", 0.3349, 0.0013, 0.5666], ["Ga", 0.1667, 0.1663, 0.5661], ["Ga", 0.3344, 0.5018, 0.5668], ["Ga", 0.498, 0.834, 0.567], ["Ga", 0.4998, 0.3333, 0.5667], ["Ga", 0.6667, 0.6656, 0.5661], ["Ga", 0.8335, 0.999, 0.5655], ["Ga", 0.6661, 0.1667, 0.5667], ["Ga", 0.8341, 0.4998, 0.5669], ["Ga", 0.9993, 0.8334, 0.5663], ["Ga", 0.001, 0.3348, 0.5659], ["N", 0.0, 0.5, 0.5524], ["N", 0.1667, 0.8333, 0.5524], ["N", 0.0, 0.0, 0.5524], ["N", 0.1667, 0.3333, 0.5524], ["N", 0.3333, 0.6667, 0.5524], ["N", 0.3333, 0.1667, 0.5524], ["N", 0.5, 0.5, 0.5524], ["N", 0.6667, 0.8333, 0.5524], ["N", 0.5, 0.0, 0.5524], ["N", 0.6667, 0.3333, 0.5524], ["N", 0.8333, 0.6667, 0.5524], ["N", 0.8333, 0.1667, 0.5524], ["Ga", 0.0, 0.5, 0.5088], ["Ga", 0.1667, 0.8333, 0.5088], ["Ga", 0.0, 0.0, 0.5088], ["Ga", 0.1667, 0.3333, 0.5088], ["Ga", 0.3333, 0.6667, 0.5088], ["Ga", 0.3333, 0.1667, 0.5088], ["Ga", 0.5, 0.5, 0.5088], ["Ga", 0.6667, 0.8333, 0.5088], ["Ga", 0.5, 0.0, 0.5088], ["Ga", 0.6667, 0.3333, 0.5088], ["Ga", 0.8333, 0.6667, 0.5088], ["Ga", 0.8333, 0.1667, 0.5088], ["N", 0.1667, 0.6667, 0.4946], ["N", 0.3333, 1.0, 0.4946], ["N", 0.1667, 0.1667, 0.4946], ["N", 0.3333, 0.5, 0.4946], ["N", 0.5, 0.8333, 0.4946], ["N", 0.5, 0.3333, 0.4946], ["N", 0.6667, 0.6667, 0.4946], ["N", 0.8333, 1.0, 0.4946], ["N", 0.6667, 0.1667, 0.4946], ["N", 0.8333, 0.5, 0.4946], ["N", 0.0, 0.8333, 0.4946], ["N", 1.0, 0.3333, 0.4946], ["Ga", 0.1667, 0.6667, 0.451], ["Ga", 0.3333, 1.0, 0.451], ["Ga", 0.1667, 0.1667, 0.451], ["Ga", 0.3333, 0.5, 0.451], ["Ga", 0.5, 0.8333, 0.451], ["Ga", 0.5, 0.3333, 0.451], ["Ga", 0.6667, 0.6667, 0.451], ["Ga", 0.8333, 1.0, 0.451], ["Ga", 0.6667, 0.1667, 0.451], ["Ga", 0.8333, 0.5, 0.451], ["Ga", 0.0, 0.8333, 0.451], ["Ga", 1.0, 0.3333, 0.451], ["N", 0.0, 0.5, 0.4368], ["N", 0.1667, 0.8333, 0.4368], ["N", 0.0, 0.0, 0.4368], ["N", 0.1667, 0.3333, 0.4368], ["N", 0.3333, 0.6667, 0.4368], ["N", 0.3333, 0.1667, 0.4368], ["N", 0.5, 0.5, 0.4368], ["N", 0.6667, 0.8333, 0.4368], ["N", 0.5, 0.0, 0.4368], ["N", 0.6667, 0.3333, 0.4368], ["N", 0.8333, 0.6667, 0.4368], ["N", 0.8333, 0.1667, 0.4368], ["Ga", 0.0, 0.5, 0.3932], ["Ga", 0.1667, 0.8333, 0.3932], ["Ga", 0.0, 0.0, 0.3932], ["Ga", 0.1667, 0.3333, 0.3932], ["Ga", 0.3333, 0.6667, 0.3932], ["Ga", 0.3333, 0.1667, 0.3932], ["Ga", 0.5, 0.5, 0.3932], ["Ga", 0.6667, 0.8333, 0.3932], ["Ga", 0.5, 0.0, 0.3932], ["Ga", 0.6667, 0.3333, 0.3932], ["Ga", 0.8333, 0.6667, 0.3932], ["Ga", 0.8333, 0.1667, 0.3932], ["N", 0.1667, 0.6667, 0.379], ["N", 0.3333, 1.0, 0.379], ["N", 0.1667, 0.1667, 0.379], ["N", 0.3333, 0.5, 0.379], ["N", 0.5, 0.8333, 0.379], ["N", 0.5, 0.3333, 0.379], ["N", 0.6667, 0.6667, 0.379], ["N", 0.8333, 1.0, 0.379], ["N", 0.6667, 0.1667, 0.379], ["N", 0.8333, 0.5, 0.379], ["N", 0.0, 0.8333, 0.379], ["N", 1.0, 0.3333, 0.379], ["H", 0.3333, 1.0, 0.3563], ["H", 0.1667, 0.1667, 0.3563], ["H", 0.3333, 0.5, 0.3563], ["H", 0.5, 0.8333, 0.3563], ["H", 0.6667, 0.6667, 0.3563], ["H", 0.6667, 0.1667, 0.3563], ["H", 0.8333, 0.5, 0.3563], ["H", 0.0, 0.8333, 0.3563], ["H", 1.0, 0.3333, 0.3563], ["Ga", 0.9956, 0.4943, 0.0017], ["Ga", 0.1649, 0.833, 0.001], ["Ga", 0.9943, 0.9925, 0.9998], ["Ga", 0.1678, 0.3307, 0.0028], ["Ga", 0.3352, 0.6643, 0.0007], ["Ga", 0.3331, 0.1632, 0.0006], ["Ga", 0.5023, 0.5019, 0.9995], ["Ga", 0.6668, 0.8407, 0.9986], ["Ga", 0.496, 0.9944, 0.9971], ["Ga", 0.6615, 0.3261, 1.0], ["Ga", 0.8263, 0.6593, 0.0026], ["Ga", 0.8376, 0.164, 0.9992], ["N", 0.1647, 0.6641, 0.0129], ["N", 0.3327, 0.997, 0.0146], ["N", 0.1633, 0.1592, 0.0135], ["N", 0.3353, 0.4975, 0.0154], ["N", 0.4986, 0.8324, 0.0144], ["N", 0.4985, 0.3328, 0.0143], ["N", 0.6647, 0.6714, 0.0139], ["N", 0.8346, 0.9994, 0.0151], ["N", 0.6665, 0.1606, 0.0124], ["N", 0.8289, 0.4931, 0.0154], ["N", 0.9961, 0.8277, 0.0149], ["N", 0.0, 0.3313, 0.0154], ["Ga", 0.1669, 0.6666, 0.0575], ["Ga", 0.3343, 0.9999, 0.0577], ["Ga", 0.1661, 0.165, 0.0576], ["Ga", 0.3344, 0.5001, 0.0582], ["Ga", 0.5005, 0.834, 0.0574], ["Ga", 0.5001, 0.3338, 0.0577], ["Ga", 0.6658, 0.6679, 0.0576], ["Ga", 0.8333, 0.9998, 0.0578], ["Ga", 0.6666, 0.1652, 0.0567], ["Ga", 0.8325, 0.4986, 0.0584], ["Ga", 0.9998, 0.8332, 0.0581], ["Ga", 0.9994, 0.3325, 0.0583], ["N", 0.0, 0.5, 0.072], ["N", 0.1667, 0.8333, 0.072], ["N", 0.0, 0.0, 0.072], ["N", 0.1667, 0.3333, 0.072], ["N", 0.3333, 0.6667, 0.072], ["N", 0.3333, 0.1667, 0.072], ["N", 0.5, 0.5, 0.072], ["N", 0.6667, 0.8333, 0.072], ["N", 0.5, 0.0, 0.072], ["N", 0.6667, 0.3333, 0.072], ["N", 0.8333, 0.6667, 0.072], ["N", 0.8333, 0.1667, 0.072], ["Ga", 0.0, 0.5, 0.1156], ["Ga", 0.1667, 0.8333, 0.1156], ["Ga", 0.0, 0.0, 0.1156], ["Ga", 0.1667, 0.3333, 0.1156], ["Ga", 0.3333, 0.6667, 0.1156], ["Ga", 0.3333, 0.1667, 0.1156], ["Ga", 0.5, 0.5, 0.1156], ["Ga", 0.6667, 0.8333, 0.1156], ["Ga", 0.5, 0.0, 0.1156], ["Ga", 0.6667, 0.3333, 0.1156], ["Ga", 0.8333, 0.6667, 0.1156], ["Ga", 0.8333, 0.1667, 0.1156], ["N", 0.1667, 0.6667, 0.1298], ["N", 0.3333, 1.0, 0.1298], ["N", 0.1667, 0.1667, 0.1298], ["N", 0.3333, 0.5, 0.1298], ["N", 0.5, 0.8333, 0.1298], ["N", 0.5, 0.3333, 0.1298], ["N", 0.6667, 0.6667, 0.1298], ["N", 0.8333, 1.0, 0.1298], ["N", 0.6667, 0.1667, 0.1298], ["N", 0.8333, 0.5, 0.1298], ["N", 0.0, 0.8333, 0.1298], ["N", 1.0, 0.3333, 0.1298], ["Ga", 0.1667, 0.6667, 0.1734], ["Ga", 0.3333, 1.0, 0.1734], ["Ga", 0.1667, 0.1667, 0.1734], ["Ga", 0.3333, 0.5, 0.1734], ["Ga", 0.5, 0.8333, 0.1734], ["Ga", 0.5, 0.3333, 0.1734], ["Ga", 0.6667, 0.6667, 0.1734], ["Ga", 0.8333, 1.0, 0.1734], ["Ga", 0.6667, 0.1667, 0.1734], ["Ga", 0.8333, 0.5, 0.1734], ["Ga", 0.0, 0.8333, 0.1734], ["Ga", 1.0, 0.3333, 0.1734], ["N", 0.0, 0.5, 0.1876], ["N", 0.1667, 0.8333, 0.1876], ["N", 0.0, 0.0, 0.1876], ["N", 0.1667, 0.3333, 0.1876], ["N", 0.3333, 0.6667, 0.1876], ["N", 0.3333, 0.1667, 0.1876], ["N", 0.5, 0.5, 0.1876], ["N", 0.6667, 0.8333, 0.1876], ["N", 0.5, 0.0, 0.1876], ["N", 0.6667, 0.3333, 0.1876], ["N", 0.8333, 0.6667, 0.1876], ["N", 0.8333, 0.1667, 0.1876], ["Ga", 0.0, 0.5, 0.2312], ["Ga", 0.1667, 0.8333, 0.2312], ["Ga", 0.0, 0.0, 0.2312], ["Ga", 0.1667, 0.3333, 0.2312], ["Ga", 0.3333, 0.6667, 0.2312], ["Ga", 0.3333, 0.1667, 0.2312], ["Ga", 0.5, 0.5, 0.2312], ["Ga", 0.6667, 0.8333, 0.2312], ["Ga", 0.5, 0.0, 0.2312], ["Ga", 0.6667, 0.3333, 0.2312], ["Ga", 0.8333, 0.6667, 0.2312], ["Ga", 0.8333, 0.1667, 0.2312], ["N", 0.1667, 0.6667, 0.2454], ["N", 0.3333, 1.0, 0.2454], ["N", 0.1667, 0.1667, 0.2454], ["N", 0.3333, 0.5, 0.2454], ["N", 0.5, 0.8333, 0.2454], ["N", 0.5, 0.3333, 0.2454], ["N", 0.6667, 0.6667, 0.2454], ["N", 0.8333, 1.0, 0.2454], ["N", 0.6667, 0.1667, 0.2454], ["N", 0.8333, 0.5, 0.2454], ["N", 0.0, 0.8333, 0.2454], ["N", 1.0, 0.3333, 0.2454], ["H", 0.3333, 1.0, 0.2681], ["H", 0.1667, 0.1667, 0.2681], ["H", 0.3333, 0.5, 0.2681], ["H", 0.5, 0.8333, 0.2681], ["H", 0.6667, 0.6667, 0.2681], ["H", 0.6667, 0.1667, 0.2681], ["H", 0.8333, 0.5, 0.2681], ["H", 0.0, 0.8333, 0.2681], ["H", 1.0, 0.3333, 0.2681], ["O", 0.1688, 0.4571, 0.9159], ["Ti", 0.3888, 0.4483, 0.8764], ["Ti", 0.1576, 0.9966, 0.6835], ["N", 0.8109, 0.6306, 0.9605], ["O", 0.4943, 0.7872, 0.7162], ["O", 0.9457, 0.9444, 0.9589], ["O", 0.583, 0.896, 0.9064], ["O", 0.3028, 0.5295, 0.8561], ["O", 0.0116, 0.8407, 0.7082], ["O", 0.7057, 0.6767, 0.7069], ["O", 0.0851, 0.0428, 0.8563], ["O", 0.8852, 0.166, 0.6586], ["Ti", 0.5882, 0.6513, 0.78], ["O", 0.1781, 0.8828, 0.6611], ["Ti", 0.6536, 0.8079, 0.698], ["O", 0.0304, 0.8732, 0.9037], ["O", 0.7533, 0.0773, 0.7521], ["Ti", 0.8284, 0.6893, 0.8362], ["O", 0.7158, 0.0991, 0.8692], ["Ti", 0.6877, 0.2073, 0.8409], ["Be", 0.8667, 0.7121, 0.6976], ["O", 0.7658, 0.2219, 0.7012], ["N", 0.137, 0.3294, 0.7716], ["Ti", 0.4091, 0.6874, 0.835], ["O", 0.862, 0.3558, 0.8497], ["Ti", 0.8123, 0.4866, 0.9395], ["O", 0.5139, 0.5095, 0.9578], ["Be", 0.3186, 0.9068, 0.8365], ["Ti", 0.9473, 0.917, 0.7814], ["Ti", 0.0212, 0.3452, 0.94], ["O", 0.5, 0.4804, 0.6662], ["Ti", 0.9401, 0.5256, 0.7802], ["Ti", 0.4738, 0.289, 0.932], ["O", 0.3225, 0.2731, 0.8569], ["O", 0.7763, 0.3754, 0.7659], ["Be", 0.5687, 0.9125, 0.9407], ["Ti", 0.2243, 0.5139, 0.7872], ["O", 0.2729, 0.0291, 0.7178], ["O", 0.7247, 0.7354, 0.9196], ["O", 0.8195, 0.5891, 0.8668], ["O", 0.4164, 0.582, 0.8026], ["Ti", 0.3258, 0.3397, 0.686], ["O", 0.5317, 0.4968, 0.7595], ["O", 0.9762, 0.4444, 0.6681], ["O", 0.3158, 0.9203, 0.7602], ["O", 0.5279, 0.3474, 0.7135], ["O", 0.1636, 0.8438, 0.854], ["O", 0.0113, 0.7023, 0.7618], ["Be", 0.5667, 0.9549, 0.8734], ["O", 0.8976, 0.5746, 0.8152], ["O", 0.203, 0.3402, 0.6623], ["N", 0.5966, 0.3002, 0.8579], ["Be", 0.6602, 0.5974, 0.9394], ["N", 0.3217, 0.7733, 0.8161], ["O", 0.7686, 0.8247, 0.7634], ["Ti", 0.9454, 0.955, 0.8836], ["Be", 0.813, 0.1185, 0.7196], ["O", 0.4623, 0.0064, 0.856], ["O", 0.445, 0.6132, 0.9058], ["Ti", 0.4223, 0.1586, 0.8645], ["O", 0.6272, 0.797, 0.6601], ["O", 0.8947, 0.1657, 0.9593], ["O", 0.9415, 0.0636, 0.7929], ["Ti", 0.13, 0.3438, 0.731], ["O", 0.5619, 0.8319, 0.7785], ["Be", 0.9747, 0.5043, 0.8348], ["O", 0.66, 0.4589, 0.9138], ["Be", 0.3943, 0.1256, 0.7951], ["N", 0.4668, 0.9652, 0.9555], ["O", 0.8375, 0.5518, 0.7113], ["O", 0.8832, 0.0503, 0.9075], ["N", 0.2734, 0.6385, 0.7566], ["O", 0.3507, 0.1541, 0.9598], ["O", 0.9048, 0.3042, 0.9046], ["O", 0.5574, 0.8179, 0.8552], ["Be", 0.9272, 0.0841, 0.6812], ["O", 0.3625, 0.3559, 0.9144], ["O", 0.9857, 0.8508, 0.8161], ["Ti", 0.3298, 0.5047, 0.9382], ["Be", 0.9551, 0.4102, 0.878], ["Ti", 0.6836, 0.1893, 0.7703], ["Be", 0.4836, 0.3484, 0.7477], ["Ti", 0.6134, 0.7498, 0.8924], ["O", 0.9792, 0.2161, 0.7077], ["O", 0.0205, 0.4461, 0.7307], ["O", 0.379, 0.1928, 0.7629], ["O", 0.7907, 0.1921, 0.805], ["O", 0.0136, 0.0194, 0.6654], ["O", 0.5179, 0.0549, 0.667], ["Ti", 0.3326, 0.9779, 0.9355], ["Ti", 0.1039, 0.7304, 0.8873], ["O", 0.8249, 0.6476, 0.664], ["O", 0.5692, 0.5458, 0.8675], ["O", 0.9581, 0.4506, 0.9603], ["O", 0.8022, 0.8252, 0.8629], ["O", 0.3148, 0.6647, 0.6678], ["Ti", 0.1326, 0.8374, 0.7381], ["Be", 0.8262, 0.1466, 0.8942], ["O", 0.2949, 0.482, 0.7114], ["O", 0.0601, 0.5638, 0.8674], ["O", 0.9657, 0.6325, 0.9189], ["O", 0.6531, 0.3286, 0.9587], ["Be", 0.1324, 0.9481, 0.8352], ["Be", 0.2317, 0.126, 0.7429], ["Ti", 0.6562, 0.4946, 0.689], ["O", 0.5464, 0.1473, 0.7984], ["O", 0.1764, 0.3504, 0.962], ["Be", 0.8463, 0.0085, 0.9468], ["O", 0.1445, 0.8568, 0.9595], ["O", 0.2599, 0.8226, 0.9084], ["O", 0.295, 0.0446, 0.8219], ["Be", 0.9067, 0.2797, 0.6812], ["O", 0.0764, 0.2599, 0.8368], ["O", 0.2197, 0.2292, 0.7198], ["Be", 0.7082, 0.9302, 0.7654], ["Ti", 0.9925, 0.5432, 0.7033], ["Ti", 0.988, 0.2499, 0.8039], ["O", 0.7972, 0.9822, 0.7026], ["Ti", 0.9701, 0.7968, 0.9418], ["Be", 0.1662, 0.2006, 0.8486], ["O", 0.1047, 0.9899, 0.7583], ["O", 0.5492, 0.1269, 0.7347], ["O", 0.3138, 0.1762, 0.666], ["O", 0.66, 0.3489, 0.6658], ["O", 0.6862, 0.6404, 0.8101], ["Be", 0.3934, 0.0651, 0.7424], ["Ti", 0.5918, 0.1899, 0.6943], ["Be", 0.6661, 0.4711, 0.8764], ["Ti", 0.315, 0.6629, 0.7076], ["N", 0.4239, 0.1391, 0.9069], ["Ti", 0.3805, 0.8072, 0.7765], ["N", 0.0436, 0.465, 0.8031], ["O", 0.6861, 0.9082, 0.9596], ["O", 0.1623, 0.7112, 0.7102], ["O", 0.352, 0.6462, 0.9608]]}, "structure_after_r2scan": {"lattice_angstrom": [[9.567, 5.524, 0.0], [-9.567, 5.524, 0.0], [0.0, 0.0, 44.935]], "sites_fractional": [["Ga", 0.9979, 0.494, 0.6262], ["Ga", 0.1685, 0.837, 0.622], ["Ga", 0.9997, 0.0024, 0.6238], ["Ga", 0.1685, 0.3347, 0.6224], ["Ga", 0.3338, 0.6697, 0.6273], ["Ga", 0.3326, 0.1686, 0.6244], ["Ga", 0.5016, 0.5026, 0.6241], ["Ga", 0.6635, 0.8313, 0.6216], ["Ga", 0.5033, 0.0075, 0.6268], ["Ga", 0.6683, 0.3363, 0.6244], ["Ga", 0.8351, 0.6685, 0.6242], ["Ga", 0.8371, 0.1652, 0.621], ["N", 0.1639, 0.6647, 0.612], ["N", 0.3384, 0.0054, 0.61], ["N", 0.1667, 0.1669, 0.6091], ["N", 0.3372, 0.5064, 0.6105], ["N", 0.4961, 0.8379, 0.611], ["N", 0.5003, 0.3342, 0.6104], ["N", 0.667, 0.6647, 0.6093], ["N", 0.8321, 0.9954, 0.6086], ["N", 0.67, 0.1703, 0.6105], ["N", 0.8361, 0.5002, 0.6106], ["N", 0.9997, 0.8355, 0.6097], ["N", 0.0043, 0.337, 0.6088], ["Ga", 0.1661, 0.6654, 0.5676], ["Ga", 0.3351, 0.0015, 0.5668], ["Ga", 0.1668, 0.1665, 0.5663], ["Ga", 0.3345, 0.5018, 0.567], ["Ga", 0.4982, 0.8341, 0.5673], ["Ga", 0.4999, 0.3334, 0.5669], ["Ga", 0.6668, 0.6658, 0.5663], ["Ga", 0.8336, 0.999, 0.5658], ["Ga", 0.6661, 0.1668, 0.5669], ["Ga", 0.8341, 0.4999, 0.5671], ["Ga", 0.9993, 0.8336, 0.5665], ["Ga", 0.0012, 0.3349, 0.566], ["N", 0.0, 0.5, 0.5524], ["N", 0.1667, 0.8333, 0.5524], ["N", 0.0, 0.0, 0.5524], ["N", 0.1667, 0.3333, 0.5524], ["N", 0.3333, 0.6667, 0.5524], ["N", 0.3333, 0.1667, 0.5524], ["N", 0.5, 0.5, 0.5524], ["N", 0.6667, 0.8333, 0.5524], ["N", 0.5, 0.0, 0.5524], ["N", 0.6667, 0.3333, 0.5524], ["N", 0.8333, 0.6667, 0.5524], ["N", 0.8333, 0.1667, 0.5524], ["Ga", 0.0, 0.5, 0.5088], ["Ga", 0.1667, 0.8333, 0.5088], ["Ga", 0.0, 0.0, 0.5088], ["Ga", 0.1667, 0.3333, 0.5088], ["Ga", 0.3333, 0.6667, 0.5088], ["Ga", 0.3333, 0.1667, 0.5088], ["Ga", 0.5, 0.5, 0.5088], ["Ga", 0.6667, 0.8333, 0.5088], ["Ga", 0.5, 0.0, 0.5088], ["Ga", 0.6667, 0.3333, 0.5088], ["Ga", 0.8333, 0.6667, 0.5088], ["Ga", 0.8333, 0.1667, 0.5088], ["N", 0.1667, 0.6667, 0.4946], ["N", 0.3333, 1.0, 0.4946], ["N", 0.1667, 0.1667, 0.4946], ["N", 0.3333, 0.5, 0.4946], ["N", 0.5, 0.8333, 0.4946], ["N", 0.5, 0.3333, 0.4946], ["N", 0.6667, 0.6667, 0.4946], ["N", 0.8333, 1.0, 0.4946], ["N", 0.6667, 0.1667, 0.4946], ["N", 0.8333, 0.5, 0.4946], ["N", 0.0, 0.8333, 0.4946], ["N", 1.0, 0.3333, 0.4946], ["Ga", 0.1667, 0.6667, 0.451], ["Ga", 0.3333, 1.0, 0.451], ["Ga", 0.1667, 0.1667, 0.451], ["Ga", 0.3333, 0.5, 0.451], ["Ga", 0.5, 0.8333, 0.451], ["Ga", 0.5, 0.3333, 0.451], ["Ga", 0.6667, 0.6667, 0.451], ["Ga", 0.8333, 1.0, 0.451], ["Ga", 0.6667, 0.1667, 0.451], ["Ga", 0.8333, 0.5, 0.451], ["Ga", 0.0, 0.8333, 0.451], ["Ga", 1.0, 0.3333, 0.451], ["N", 0.0, 0.5, 0.4368], ["N", 0.1667, 0.8333, 0.4368], ["N", 0.0, 0.0, 0.4368], ["N", 0.1667, 0.3333, 0.4368], ["N", 0.3333, 0.6667, 0.4368], ["N", 0.3333, 0.1667, 0.4368], ["N", 0.5, 0.5, 0.4368], ["N", 0.6667, 0.8333, 0.4368], ["N", 0.5, 0.0, 0.4368], ["N", 0.6667, 0.3333, 0.4368], ["N", 0.8333, 0.6667, 0.4368], ["N", 0.8333, 0.1667, 0.4368], ["Ga", 0.0, 0.5, 0.3932], ["Ga", 0.1667, 0.8333, 0.3932], ["Ga", 0.0, 0.0, 0.3932], ["Ga", 0.1667, 0.3333, 0.3932], ["Ga", 0.3333, 0.6667, 0.3932], ["Ga", 0.3333, 0.1667, 0.3932], ["Ga", 0.5, 0.5, 0.3932], ["Ga", 0.6667, 0.8333, 0.3932], ["Ga", 0.5, 0.0, 0.3932], ["Ga", 0.6667, 0.3333, 0.3932], ["Ga", 0.8333, 0.6667, 0.3932], ["Ga", 0.8333, 0.1667, 0.3932], ["N", 0.1667, 0.6667, 0.379], ["N", 0.3333, 1.0, 0.379], ["N", 0.1667, 0.1667, 0.379], ["N", 0.3333, 0.5, 0.379], ["N", 0.5, 0.8333, 0.379], ["N", 0.5, 0.3333, 0.379], ["N", 0.6667, 0.6667, 0.379], ["N", 0.8333, 1.0, 0.379], ["N", 0.6667, 0.1667, 0.379], ["N", 0.8333, 0.5, 0.379], ["N", 0.0, 0.8333, 0.379], ["N", 1.0, 0.3333, 0.379], ["H", 0.3333, 1.0, 0.3563], ["H", 0.1667, 0.1667, 0.3563], ["H", 0.3333, 0.5, 0.3563], ["H", 0.5, 0.8333, 0.3563], ["H", 0.6667, 0.6667, 0.3563], ["H", 0.6667, 0.1667, 0.3563], ["H", 0.8333, 0.5, 0.3563], ["H", 0.0, 0.8333, 0.3563], ["H", 1.0, 0.3333, 0.3563], ["Ga", 0.9959, 0.4954, 0.0018], ["Ga", 0.165, 0.8346, 0.0009], ["Ga", 0.9942, 0.9936, 0.9996], ["Ga", 0.168, 0.3322, 0.0026], ["Ga", 0.3358, 0.6655, 0.0008], ["Ga", 0.3339, 0.1648, 0.0006], ["Ga", 0.5029, 0.5034, 0.9994], ["Ga", 0.6672, 0.8426, 0.9986], ["Ga", 0.4963, 0.996, 0.9974], ["Ga", 0.6628, 0.328, 1.0], ["Ga", 0.8266, 0.6608, 0.0025], ["Ga", 0.8382, 0.1652, 0.9991], ["N", 0.1652, 0.6655, 0.0129], ["N", 0.3328, 0.9983, 0.0147], ["N", 0.1637, 0.1606, 0.0134], ["N", 0.3358, 0.4986, 0.0154], ["N", 0.4991, 0.8339, 0.0145], ["N", 0.4995, 0.3343, 0.0142], ["N", 0.665, 0.6728, 0.0139], ["N", 0.835, 0.0007, 0.0152], ["N", 0.6674, 0.1624, 0.0125], ["N", 0.8296, 0.4947, 0.0154], ["N", 0.9963, 0.8291, 0.0149], ["N", 0.0004, 0.3324, 0.0154], ["Ga", 0.1668, 0.6667, 0.0574], ["Ga", 0.3342, 0.9999, 0.0577], ["Ga", 0.166, 0.1651, 0.0575], ["Ga", 0.3345, 0.5002, 0.0581], ["Ga", 0.5006, 0.8342, 0.0574], ["Ga", 0.5001, 0.334, 0.0576], ["Ga", 0.6657, 0.6681, 0.0575], ["Ga", 0.8334, 1.0, 0.0578], ["Ga", 0.6667, 0.1654, 0.0567], ["Ga", 0.8325, 0.4988, 0.0583], ["Ga", 0.9996, 0.8333, 0.058], ["Ga", 0.9994, 0.3325, 0.0583], ["N", 0.0, 0.5, 0.072], ["N", 0.1667, 0.8333, 0.072], ["N", 0.0, 0.0, 0.072], ["N", 0.1667, 0.3333, 0.072], ["N", 0.3333, 0.6667, 0.072], ["N", 0.3333, 0.1667, 0.072], ["N", 0.5, 0.5, 0.072], ["N", 0.6667, 0.8333, 0.072], ["N", 0.5, 0.0, 0.072], ["N", 0.6667, 0.3333, 0.072], ["N", 0.8333, 0.6667, 0.072], ["N", 0.8333, 0.1667, 0.072], ["Ga", 0.0, 0.5, 0.1156], ["Ga", 0.1667, 0.8333, 0.1156], ["Ga", 0.0, 0.0, 0.1156], ["Ga", 0.1667, 0.3333, 0.1156], ["Ga", 0.3333, 0.6667, 0.1156], ["Ga", 0.3333, 0.1667, 0.1156], ["Ga", 0.5, 0.5, 0.1156], ["Ga", 0.6667, 0.8333, 0.1156], ["Ga", 0.5, 0.0, 0.1156], ["Ga", 0.6667, 0.3333, 0.1156], ["Ga", 0.8333, 0.6667, 0.1156], ["Ga", 0.8333, 0.1667, 0.1156], ["N", 0.1667, 0.6667, 0.1298], ["N", 0.3333, 1.0, 0.1298], ["N", 0.1667, 0.1667, 0.1298], ["N", 0.3333, 0.5, 0.1298], ["N", 0.5, 0.8333, 0.1298], ["N", 0.5, 0.3333, 0.1298], ["N", 0.6667, 0.6667, 0.1298], ["N", 0.8333, 1.0, 0.1298], ["N", 0.6667, 0.1667, 0.1298], ["N", 0.8333, 0.5, 0.1298], ["N", 0.0, 0.8333, 0.1298], ["N", 1.0, 0.3333, 0.1298], ["Ga", 0.1667, 0.6667, 0.1734], ["Ga", 0.3333, 1.0, 0.1734], ["Ga", 0.1667, 0.1667, 0.1734], ["Ga", 0.3333, 0.5, 0.1734], ["Ga", 0.5, 0.8333, 0.1734], ["Ga", 0.5, 0.3333, 0.1734], ["Ga", 0.6667, 0.6667, 0.1734], ["Ga", 0.8333, 1.0, 0.1734], ["Ga", 0.6667, 0.1667, 0.1734], ["Ga", 0.8333, 0.5, 0.1734], ["Ga", 0.0, 0.8333, 0.1734], ["Ga", 1.0, 0.3333, 0.1734], ["N", 0.0, 0.5, 0.1876], ["N", 0.1667, 0.8333, 0.1876], ["N", 0.0, 0.0, 0.1876], ["N", 0.1667, 0.3333, 0.1876], ["N", 0.3333, 0.6667, 0.1876], ["N", 0.3333, 0.1667, 0.1876], ["N", 0.5, 0.5, 0.1876], ["N", 0.6667, 0.8333, 0.1876], ["N", 0.5, 0.0, 0.1876], ["N", 0.6667, 0.3333, 0.1876], ["N", 0.8333, 0.6667, 0.1876], ["N", 0.8333, 0.1667, 0.1876], ["Ga", 0.0, 0.5, 0.2312], ["Ga", 0.1667, 0.8333, 0.2312], ["Ga", 0.0, 0.0, 0.2312], ["Ga", 0.1667, 0.3333, 0.2312], ["Ga", 0.3333, 0.6667, 0.2312], ["Ga", 0.3333, 0.1667, 0.2312], ["Ga", 0.5, 0.5, 0.2312], ["Ga", 0.6667, 0.8333, 0.2312], ["Ga", 0.5, 0.0, 0.2312], ["Ga", 0.6667, 0.3333, 0.2312], ["Ga", 0.8333, 0.6667, 0.2312], ["Ga", 0.8333, 0.1667, 0.2312], ["N", 0.1667, 0.6667, 0.2454], ["N", 0.3333, 1.0, 0.2454], ["N", 0.1667, 0.1667, 0.2454], ["N", 0.3333, 0.5, 0.2454], ["N", 0.5, 0.8333, 0.2454], ["N", 0.5, 0.3333, 0.2454], ["N", 0.6667, 0.6667, 0.2454], ["N", 0.8333, 1.0, 0.2454], ["N", 0.6667, 0.1667, 0.2454], ["N", 0.8333, 0.5, 0.2454], ["N", 0.0, 0.8333, 0.2454], ["N", 1.0, 0.3333, 0.2454], ["H", 0.3333, 1.0, 0.2681], ["H", 0.1667, 0.1667, 0.2681], ["H", 0.3333, 0.5, 0.2681], ["H", 0.5, 0.8333, 0.2681], ["H", 0.6667, 0.6667, 0.2681], ["H", 0.6667, 0.1667, 0.2681], ["H", 0.8333, 0.5, 0.2681], ["H", 0.0, 0.8333, 0.2681], ["H", 1.0, 0.3333, 0.2681], ["O", 0.1695, 0.4604, 0.9158], ["Ti", 0.3889, 0.4533, 0.8762], ["Ti", 0.1583, 0.9968, 0.6836], ["N", 0.8127, 0.6346, 0.9605], ["O", 0.4976, 0.788, 0.7169], ["O", 0.9463, 0.9474, 0.9589], ["O", 0.5828, 0.901, 0.9066], ["O", 0.305, 0.5364, 0.8557], ["O", 0.0137, 0.8413, 0.7082], ["O", 0.7079, 0.6765, 0.7076], ["O", 0.0885, 0.0475, 0.856], ["O", 0.8839, 0.1661, 0.659], ["Ti", 0.5925, 0.6574, 0.7798], ["O", 0.1804, 0.883, 0.6614], ["Ti", 0.6577, 0.8099, 0.6989], ["O", 0.0281, 0.8746, 0.9032], ["O", 0.7575, 0.0833, 0.7527], ["Ti", 0.8338, 0.6937, 0.8358], ["O", 0.7182, 0.104, 0.8695], ["Ti", 0.6922, 0.2135, 0.8411], ["Be", 0.8691, 0.7127, 0.6977], ["O", 0.7688, 0.2249, 0.7017], ["N", 0.137, 0.3275, 0.7715], ["Ti", 0.4143, 0.6957, 0.8351], ["O", 0.8666, 0.3605, 0.8499], ["Ti", 0.8139, 0.4902, 0.9393], ["O", 0.5149, 0.5117, 0.9579], ["Be", 0.3211, 0.915, 0.8368], ["Ti", 0.9478, 0.9203, 0.7814], ["Ti", 0.0229, 0.3487, 0.9401], ["O", 0.5014, 0.4809, 0.6663], ["Ti", 0.9449, 0.5291, 0.7805], ["Ti", 0.4752, 0.295, 0.9323], ["O", 0.3257, 0.2778, 0.8572], ["O", 0.7805, 0.3805, 0.7661], ["Be", 0.5686, 0.915, 0.9408], ["Ti", 0.2288, 0.5129, 0.7873], ["O", 0.2748, 0.0322, 0.718], ["O", 0.7247, 0.738, 0.9196], ["O", 0.8215, 0.5946, 0.867], ["O", 0.4216, 0.5904, 0.8027], ["Ti", 0.327, 0.3415, 0.6858], ["O", 0.5324, 0.499, 0.7603], ["O", 0.9789, 0.4457, 0.6683], ["O", 0.3191, 0.9236, 0.7602], ["O", 0.5297, 0.3518, 0.7141], ["O", 0.1666, 0.8501, 0.8542], ["O", 0.0156, 0.7057, 0.762], ["Be", 0.569, 0.9609, 0.8735], ["O", 0.905, 0.5803, 0.8156], ["O", 0.2026, 0.3417, 0.6625], ["N", 0.6001, 0.3064, 0.8584], ["Be", 0.6609, 0.5991, 0.9391], ["N", 0.3282, 0.7842, 0.8164], ["O", 0.7699, 0.8299, 0.7626], ["Ti", 0.9475, 0.9604, 0.8832], ["Be", 0.8156, 0.1215, 0.7201], ["O", 0.464, 0.0119, 0.8567], ["O", 0.4451, 0.6191, 0.9058], ["Ti", 0.4253, 0.1641, 0.8647], ["O", 0.6328, 0.7995, 0.6609], ["O", 0.8958, 0.1689, 0.9594], ["O", 0.9391, 0.0649, 0.7933], ["Ti", 0.132, 0.3452, 0.731], ["O", 0.5673, 0.8398, 0.7795], ["Be", 0.9807, 0.5091, 0.835], ["O", 0.6613, 0.4647, 0.9141], ["Be", 0.3963, 0.13, 0.7951], ["N", 0.4678, 0.9694, 0.9559], ["O", 0.8407, 0.5528, 0.7114], ["O", 0.8829, 0.053, 0.9077], ["N", 0.2766, 0.6393, 0.7576], ["O", 0.3519, 0.1572, 0.9599], ["O", 0.9058, 0.3079, 0.9048], ["O", 0.5616, 0.8246, 0.8557], ["Be", 0.9279, 0.085, 0.6814], ["O", 0.3638, 0.362, 0.9144], ["O", 0.9897, 0.8559, 0.8159], ["Ti", 0.3307, 0.509, 0.9379], ["Be", 0.958, 0.4152, 0.8783], ["Ti", 0.6858, 0.1942, 0.7706], ["Be", 0.4843, 0.3509, 0.7481], ["Ti", 0.615, 0.7542, 0.8925], ["O", 0.9813, 0.2178, 0.7078], ["O", 0.0253, 0.4496, 0.7307], ["O", 0.3797, 0.1952, 0.763], ["O", 0.7917, 0.1964, 0.8053], ["O", 0.0147, 0.0208, 0.6657], ["O", 0.5212, 0.0572, 0.6672], ["Ti", 0.3352, 0.9835, 0.9359], ["Ti", 0.1052, 0.7357, 0.8874], ["O", 0.8268, 0.6516, 0.6643], ["O", 0.5703, 0.551, 0.868], ["O", 0.9599, 0.454, 0.9605], ["O", 0.8059, 0.8295, 0.8625], ["O", 0.3179, 0.6666, 0.6681], ["Ti", 0.1361, 0.841, 0.7385], ["Be", 0.8274, 0.1505, 0.8946], ["O", 0.2983, 0.4844, 0.7115], ["O", 0.0626, 0.5683, 0.8677], ["O", 0.9677, 0.6364, 0.9193], ["O", 0.6562, 0.333, 0.9589], ["Be", 0.1347, 0.9526, 0.8351], ["Be", 0.233, 0.1279, 0.7428], ["Ti", 0.6576, 0.4965, 0.6895], ["O", 0.5489, 0.1537, 0.7987], ["O", 0.1779, 0.3547, 0.962], ["Be", 0.8469, 0.0115, 0.9465], ["O", 0.1448, 0.8606, 0.9598], ["O", 0.2593, 0.8285, 0.9089], ["O", 0.2973, 0.049, 0.8218], ["Be", 0.9085, 0.2814, 0.6814], ["O", 0.0824, 0.265, 0.8365], ["O", 0.223, 0.2322, 0.7199], ["Be", 0.7128, 0.9369, 0.766], ["Ti", 0.9972, 0.547, 0.7034], ["Ti", 0.9892, 0.2528, 0.8041], ["O", 0.8004, 0.9842, 0.7035], ["Ti", 0.9713, 0.8001, 0.9416], ["Be", 0.1705, 0.2044, 0.8482], ["O", 0.1051, 0.9933, 0.7583], ["O", 0.5514, 0.1313, 0.7349], ["O", 0.3151, 0.1772, 0.6662], ["O", 0.662, 0.3506, 0.6662], ["O", 0.691, 0.6478, 0.81], ["Be", 0.3958, 0.0689, 0.7426], ["Ti", 0.5951, 0.1922, 0.6944], ["Be", 0.6678, 0.4779, 0.8765], ["Ti", 0.3184, 0.6638, 0.708], ["N", 0.4258, 0.1463, 0.9073], ["Ti", 0.3844, 0.8113, 0.7769], ["N", 0.0483, 0.4678, 0.8032], ["O", 0.6865, 0.9116, 0.9598], ["O", 0.1673, 0.7145, 0.7108], ["O", 0.3549, 0.6501, 0.961]]}, "definitions": "The barrier for holes is the channel's valence edge less the insulator's, and that for electrons is the insulator's conduction edge less the channel's. By our own rule, the glass's valence edge passes over one filled level for every 20 anions, which in oxides usually puts it 0.2 to 0.7 eV under the highest, and with nitrogen can put it further. Its conduction edge passes over up to as many empty levels that are spread over fewer than ten atoms.", "run_times": ["r²SCAN and HSE06 on the channel's crystal (4 atoms): 11 s on 16 vCPUs (Intel Xeon).", "melt, quench and vibrations of the glass with PET-MAD, 6 runs (114 atoms): 1,135 to 1,305 s each on 4 vCPUs (Intel Xeon).", "r²SCAN relaxation of the glass in the DFT code, 6 runs (114 atoms): 187 to 464 s each on 16 vCPUs (AMD EPYC).", "levels of the glass in the DFT code, once with HSE06 and twice with dielectric-dependent PBE0, 6 runs (114 atoms): 283 to 493 s each on 16 vCPUs (AMD EPYC, Intel Xeon).", "melt and quench of the insulator on the channel with PET-MAD, 10 runs (303 atoms): 964 to 3,722 s each on 16 vCPUs (AMD EPYC, Intel Xeon).", "r²SCAN relaxation of the stack in the DFT code, 10 runs (393 atoms): 334 to 691 s each on 16 vCPUs (AMD EPYC, Intel Xeon)."]}